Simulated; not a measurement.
{"formula": "La2NiBeI", "space_group": "P-6m2", "property": "orbital make-up of the electronic states", "method": {"name": "r²SCAN+rVV10, with Löwdin's projections of the states", "program": "our DFT code", "known_error": "In our tests on 61 crystals, our DFT code and VASP agreed within 0.05 eV on a centre and 1 point on a share nine times in ten, but another choice of orbitals often changes a share by 10 to 60% of itself, and typically moves a centre by 0.1 eV, or by 0.3 for an early metal's d and 0.7 for a metal's p."}, "notes": ["Our DFT code projects the states on free atoms' orbitals, made orthogonal by Löwdin's method, and our own script averages over energy, so counts and shares are approximate.", "A shell's centre is the mean energy of the middle 80% of its filled states, over all its element's atoms, and its marks are the means around their 10% and 90% points. Its count includes its share of the bonds, so a formally empty shell has one too.", "Energies are from the Fermi level, and states are counted down to −12 eV, or −17 for La 5d and I 5p. A shell may have gaps between its marks, so its centre is a mean and needn't be a level. Weight in a distant band can pull a mark far out, and the centre too.", "Densities of states are of both spins, and are converged to about 5%, except beside narrow peaks and in dips. Those at the Fermi level are averaged over about 0.1 eV, so beside a steep edge they take in its tail.", "The rest of the states lies in shells that aren't named, such as most elements' outer s, or in no orbital, as between the atoms. Most metals' empty p shells aren't projected on, so their neighbours' counts and shares take in part of that weight.", "The d shell of La is wide enough to take in part of the neighbours' states, so its weight in the filled states and at the Fermi level can be too high.", "The f shell of La is empty in the free atom, so its count is mixed in from other states, and its weight in the filled states and at the Fermi level depends much on the projection.", "These states are calculated without spin–orbit coupling, which would split I 5p."], "caution": "The crystal's structure or ground state is in some doubt; see the notes after the results.", "structure": {"cell": {"a": 4.087, "c": 8.792}, "sites": [["La", "2g", 0, 0, 0.2068], ["Ni", "1c", "1/3", "2/3", 0], ["Be", "1e", "2/3", "1/3", 0], ["I", "1d", "1/3", "2/3", 0.5]], "relaxed_in": "r²SCAN+rVV10", "starting_structure": "a calculated one, made by putting other elements into a structure from the Materials Project or the Crystallography Open Database and relaxing it with the learned potential PET-OMat"}, "values": {"filled_shells": {"La 5d": {"electrons_per_atom": 2.2, "centre_eV": -2.09, "lower_mark_eV": -5.1, "upper_mark_eV": -0.2}, "La 4f": {"electrons_per_atom": 0.2, "centre_eV": -1.62, "lower_mark_eV": -4.1, "upper_mark_eV": -0.2}, "Ni 3d": {"electrons_per_atom": 8.8, "centre_eV": -2.04, "lower_mark_eV": -2.6, "upper_mark_eV": -1.4}, "I 5p": {"electrons_per_atom": 5.2, "centre_eV": -4.81, "lower_mark_eV": -5.8, "upper_mark_eV": -3.6}}, "states_at_the_fermi_level_per_eV_per_atom": 0.52, "mean_states_per_eV_per_atom_in_ranges_from_the_fermi_level": {"−1.5 to 0 eV": 0.63, "−0.3 to 0 eV": 0.7, "0 to 0.3 eV": 0.4, "0 to 1.5 eV": 0.7}, "shares_at_the_fermi_level_percent": {"La 5d": 52, "Ni 3d": 9, "La 4f": 6, "I 5p": 1, "the rest": 31}, "states_at_the_fermi_level_per_eV_per_atom_of_its_element": {"La 5d": 0.68, "La 4f": 0.082, "Ni 3d": 0.25, "I 5p": 0.037}}, "ground_state": {"method": "r²SCAN+rVV10", "program": "our DFT code", "energy_above_hull_meV_per_atom": 0, "magnetic_order": "ferromagnetic", "kind_of_order_is_decided_in_this_method": false}, "notes_on_the_results": {"notes": ["Within 1.5 eV of the Fermi level the density of states, per eV and atom and averaged over about 0.1 eV, is highest (1.63) at +0.75 eV. It stays above half of that from +0.53 to +0.97 eV. Within 1.5 eV of the Fermi level it is lowest (0.13) at +1.25 eV.", "The remaining notes are on the crystal's structure and ground state.", "The magnetic order is undecided, since a rougher run with opposed spins, which are slight within the atomic spheres, ended near or below parallel spins and wasn't followed up. DFT often gives a metal weak moments that the real one lacks, so this one's may not be real."]}, "run_times": {"this_property": ["Our DFT code, r²SCAN+rVV10 single point with density of states, 2 runs (5 atoms, 2,888-point k-mesh for the density of states, spin-polarised): 27 s (400 k-points) and 48 s (1,350 k-points) on 16 vCPUs (AMD EPYC)."]}}